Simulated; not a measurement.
{"series": "Loss of NCMe from MF4(NCMe) as a neutral molecule, in the gas", "what_changes": "the central atom, M", "about": "These values are gathered from the members' own records, and the series may have further members that aren't given here. A pair of members is compared in the methods that have both. The methods disagree on it if two put it in opposite orders, each by more than any stated margin, and it's otherwise too close to tell if one is within that margin. Signs are counted likewise. A percentage is null where the mean size is within the margin. Agreement between methods doesn't show that they're right.", "quantities": [{"quantity": "the reaction's enthalpy at 298 K, in kJ/mol", "methods_and_checks": ["Single points, in Gaussian bases, on PBE0-D3(BJ) structures, with shared vibrational and spin–orbit terms. CCSD(T) is in a triple-zeta basis, with MP2's correction to quadruple zeta. A member may never have been made. The check that follows covers only the members that are marked as within it. On 25 measured binding enthalpies of neutral ligands (mostly CO on transition metals, and amines and ethers on group 13), ωB97M-V is off by a mean of 13 kJ/mol (12%), and misses the marks that were set beforehand."], "members": [{"member": "TiF4(NCMe)", "ωB97M-V": 47.5, "PBE0-D3(BJ)": 46.0, "r²SCAN-D4": 49.2, "ωB97M(2)": 48.9, "CCSD(T)": 52.6}, {"member": "ZrF4(NCMe)", "ωB97M-V": 71.1, "PBE0-D3(BJ)": 67.6, "r²SCAN-D4": 70.4, "ωB97M(2)": 71.9, "CCSD(T)": 73.2}, {"member": "HfF4(NCMe)", "ωB97M-V": 75.8, "PBE0-D3(BJ)": 71.9, "r²SCAN-D4": 75.1, "ωB97M(2)": 77.2, "CCSD(T)": 75.8}, {"member": "SiF4(NCMe)", "note": "In the lowest form found, NCMe is only loosely held, over 1.3 times the sum of the covalent radii from the centre.", "ωB97M-V": 12.6, "PBE0-D3(BJ)": 11.0, "r²SCAN-D4": 12.4, "ωB97M(2)": 11.1, "CCSD(T)": 10.5}, {"member": "GeF4(NCMe)", "ωB97M-V": 28.6, "PBE0-D3(BJ)": 27.2, "r²SCAN-D4": 31.2, "ωB97M(2)": 26.0, "CCSD(T)": 24.2}, {"member": "SnF4(NCMe)", "ωB97M-V": 71.6, "PBE0-D3(BJ)": 70.2, "r²SCAN-D4": 75.7, "ωB97M(2)": 70.7, "CCSD(T)": 69.9}], "agreement": {"margin": 4.0, "all methods": {"on_each_member's_sign": {"agree": 6, "disagree": 0}, "on_each_pair's_order": {"agree": 12, "disagree": 0, "too_close_to_tell": 3}}, "PBE0-D3(BJ) against ωB97M-V": {"on_each_member's_sign": {"agree": 6, "disagree": 0}, "on_each_pair's_order": {"agree": 13, "disagree": 0, "too_close_to_tell": 2}, "mean_difference": -2.22, "mean_absolute_difference_as_percent_of_the_mean_size": 4.3, "mean_absolute_difference_in_changes_between_members_as_percent_of_their_mean_size": 4.0}, "r²SCAN-D4 against ωB97M-V": {"on_each_member's_sign": {"agree": 6, "disagree": 0}, "on_each_pair's_order": {"agree": 13, "disagree": 0, "too_close_to_tell": 2}, "mean_difference": 1.13, "mean_absolute_difference_as_percent_of_the_mean_size": 3.3, "mean_absolute_difference_in_changes_between_members_as_percent_of_their_mean_size": 7.6}, "ωB97M(2) against ωB97M-V": {"on_each_member's_sign": {"agree": 6, "disagree": 0}, "on_each_pair's_order": {"agree": 14, "disagree": 0, "too_close_to_tell": 1}, "mean_difference": -0.233, "mean_absolute_difference_as_percent_of_the_mean_size": 2.8, "mean_absolute_difference_in_changes_between_members_as_percent_of_their_mean_size": 6.5}, "CCSD(T) against ωB97M-V": {"on_each_member's_sign": {"agree": 6, "disagree": 0}, "on_each_pair's_order": {"agree": 13, "disagree": 0, "too_close_to_tell": 2}, "mean_difference": -0.167, "mean_absolute_difference_as_percent_of_the_mean_size": 5.0, "mean_absolute_difference_in_changes_between_members_as_percent_of_their_mean_size": 13.2}}}, {"quantity": "the length of the bond that breaks, in Å", "methods_and_checks": ["Relaxed in PBE0-D3(BJ), in the DFT code. On 33 measured gas-phase bond lengths, PBE0-D3(BJ) is off by a mean of 0.009 Å (0.5%), and passes the marks that were set beforehand."], "members": [{"member": "TiF4(NCMe)", "PBE0-D3(BJ)": 2.329}, {"member": "ZrF4(NCMe)", "PBE0-D3(BJ)": 2.448}, {"member": "HfF4(NCMe)", "PBE0-D3(BJ)": 2.408}, {"member": "GeF4(NCMe)", "PBE0-D3(BJ)": 2.288}, {"member": "SnF4(NCMe)", "PBE0-D3(BJ)": 2.299}]}]}